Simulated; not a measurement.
{"formula": "SmScO3", "space_group": "Pnma", "property": "the elastic constants, and the bulk, shear and Young's moduli", "method": {"name": "small strains, starting from the crystal as relaxed in r²SCAN+rVV10", "program": "our DFT code", "run_in": "r²SCAN+rVV10", "as_run": ["Our DFT code strained the relaxed crystal, in r²SCAN+rVV10."], "in_general": "The cell is strained slightly along each independent direction, its atoms are relaxed, and the elastic constants are read from the stresses, in the ground state's own method and magnetic order. The moduli are Hill's means for a dense polycrystal at 0 K. They say how a perfect crystal gives at first, and nothing of when it yields or breaks. Our DFT code, VASP or ABINIT gives the forces and stresses, and our own scripts fit the constants to them. Outside our DFT code they also relax the atoms, and they correct VASP's stress for its cutoff.", "caveats": ["Our PAW files hold the 4f electrons of Sm in the core, as those of a trivalent ion, so its 4f moments and levels are left out unless a method treats that shell by name."]}, "notes": ["Our DFT code strained the relaxed crystal, in r²SCAN+rVV10."], "structure": {"cell": {"a": 5.761, "b": 7.937, "c": 5.499}, "sites": [["Sm", "4c", 0.0605, 0.25, 0.4828], ["Sc", "4a", 0, 0, 0], ["O", "4c", 0.4547, 0.25, 0.6163], ["O", "8d", 0.1969, 0.5608, 0.6947]], "relaxed_in": "r²SCAN+rVV10", "starting_structure": "a measured one from the Crystallography Open Database"}, "values": {"bulk_modulus_in_GPa": 182, "shear_modulus_in_GPa": 91, "Young's_modulus_in_GPa": 234}, "notes_on_the_results": {"notes": ["Elastic constants in GPa (atoms relaxed under strains of about 1%, x along a and y in the plane of a and b): C₁₁ = 318, C₁₂ = 124, C₁₃ = 137, C₂₂ = 268, C₂₃ = 118, C₃₃ = 300, C₄₄ = 90.1, C₅₅ = 88.5, C₆₆ = 110.", "A polycrystal, by Hill's mean: bulk modulus 182 GPa, shear modulus 91.0 GPa, Young's modulus 234 GPa, Poisson's ratio 0.29."]}, "run_times": {"this_calculation": ["Our DFT code, r²SCAN+rVV10 relaxation in a fixed cell for the elastic constants, 7 runs (20 atoms, 72 k-points): from 9 s to 19 s (both of those: 4 steps) on 16 vCPUs, summing to 82 s."]}}